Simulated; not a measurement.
{"series": "Se atoms through openings in monolayer 1H-WS₂", "what_changes": "the opening", "about": "These values are gathered from the members' own records, and the series may have further members that aren't given here. A pair of members is compared in the methods that have both. The methods disagree on it if two put it in opposite orders, each by more than any stated margin, and it's otherwise too close to tell if one is within that margin. Signs are counted likewise. A percentage is null where the mean size is within the margin. Agreement between methods doesn't show that they're right.", "quantities": [{"quantity": "the barrier for one neutral atom to pass through, from where it lands on the upper face (0 where it falls into the opening; a low one can hide a deep trap, as it leaves out the energy to get away), in eV", "methods_and_checks": ["Plane-wave PAW DFT in VASP 6.6.1, on a neutral, free-standing sheet. r²SCAN+rVV10 (in TaS₂ and NbS₂, rev-vdW-DF2) relaxed the minima and paths, which the learned potential PET-MAD-S 1.6 proposed, and the other functionals are single points at its structures. Energies are static, with no zero-point terms. This kind missed its only measured barrier: r²SCAN+rVV10 gives 4.2 eV for H through flat graphene, four times the 1.0 eV that one lab infers for it (Sun et al., arXiv:1912.09220), perhaps of another process. H's binding to graphene is within 3% of a value inferred from its lifetime on graphite, and Si's bond in graphene's vacancy within 4% of its imaged length. Six of seven observed sites or moments are right. The exception is H on h-BN, which is seen on B in a thin film, and here rests unbonded. Nothing is checked for the chalcogenides, or for a barrier at a defect. The search can miss a lower path or minimum. Two random cases that were searched again, harder and from another seed, gave the same within 1 meV, which is too few to say how often. The cell's size is still untested for atoms. The other functionals are at the main one's lattice constant, so part of their spread is strain. In graphene and h-BN, RPBE gains about 0.8 eV for each Å by which the sheet's bonds lengthen in all, which can be most of a low barrier, and rev-vdW-DF2 a third of that. "], "members": [{"member": "no defect", "note": "In r²SCAN+rVV10 the top lies 6.2 eV over the free atom, so a landed atom leaves the sheet more easily than it passes, unless leaving has as high a barrier, which wasn't calculated.", "r²SCAN+rVV10": 7.57, "HSE06+D3(BJ)": 7.28, "rev-vdW-DF2": 7.15, "RPBE+D3(0)": 7.58}, {"member": "one S vacancy in the upper face", "note": "In r²SCAN+rVV10 the top lies 3.0 eV over the free atom, so a landed atom leaves the sheet more easily than it passes, unless leaving has as high a barrier, which wasn't calculated. At the top of the path the guest has pulled one of the sheet's atoms from its place.", "r²SCAN+rVV10": 8.35, "HSE06+D3(BJ)": 8.65, "rev-vdW-DF2": 8.13, "RPBE+D3(0)": 8.08}, {"member": "two S vacancies, one in each face and as close as they can be", "note": "In r²SCAN+rVV10 the cell's moment is 0 μB at the upper landing and 2 at the top, so the barrier assumes that the spin changes freely on the way.", "r²SCAN+rVV10": 4.31, "HSE06+D3(BJ)": 4.14, "rev-vdW-DF2": 4.52, "RPBE+D3(0)": 4.47}], "agreement": {"margin": 0.1, "all methods": {"on_each_member's_sign": {"agree": 3, "disagree": 0}, "on_each_pair's_order": {"agree": 3, "disagree": 0}}, "HSE06+D3(BJ) against r²SCAN+rVV10": {"on_each_member's_sign": {"agree": 3, "disagree": 0}, "on_each_pair's_order": {"agree": 3, "disagree": 0}, "mean_difference": -0.0533, "mean_absolute_difference_as_percent_of_the_mean_size": 3.8, "mean_absolute_difference_in_changes_between_members_as_percent_of_their_mean_size": 14.6}, "rev-vdW-DF2 against r²SCAN+rVV10": {"on_each_member's_sign": {"agree": 3, "disagree": 0}, "on_each_pair's_order": {"agree": 3, "disagree": 0}, "mean_difference": -0.143, "mean_absolute_difference_as_percent_of_the_mean_size": 4.2, "mean_absolute_difference_in_changes_between_members_as_percent_of_their_mean_size": 15.6}, "RPBE+D3(0) against r²SCAN+rVV10": {"on_each_member's_sign": {"agree": 3, "disagree": 0}, "on_each_pair's_order": {"agree": 3, "disagree": 0}, "mean_difference": -0.0333, "mean_absolute_difference_as_percent_of_the_mean_size": 2.2, "mean_absolute_difference_in_changes_between_members_as_percent_of_their_mean_size": 10.6}}}, {"quantity": "the atom's binding energy in the deepest minimum that was found at the opening with the sheet's atoms in their places, from the free atom (positive where it binds), in eV", "methods_and_checks": ["Plane-wave PAW DFT in VASP 6.6.1, on a neutral, free-standing sheet. r²SCAN+rVV10 (in TaS₂ and NbS₂, rev-vdW-DF2) relaxed the minima and paths, which the learned potential PET-MAD-S 1.6 proposed, and the other functionals are single points at its structures. Energies are static, with no zero-point terms. This kind missed its only measured barrier: r²SCAN+rVV10 gives 4.2 eV for H through flat graphene, four times the 1.0 eV that one lab infers for it (Sun et al., arXiv:1912.09220), perhaps of another process. H's binding to graphene is within 3% of a value inferred from its lifetime on graphite, and Si's bond in graphene's vacancy within 4% of its imaged length. Six of seven observed sites or moments are right. The exception is H on h-BN, which is seen on B in a thin film, and here rests unbonded. Nothing is checked for the chalcogenides, or for a barrier at a defect. The search can miss a lower path or minimum. Two random cases that were searched again, harder and from another seed, gave the same within 1 meV, which is too few to say how often. The cell's size is still untested for atoms. The other functionals are at the main one's lattice constant, so part of their spread is strain. In graphene and h-BN, RPBE gains about 0.8 eV for each Å by which the sheet's bonds lengthen in all, which can be most of a low barrier, and rev-vdW-DF2 a third of that. "], "members": [{"member": "no defect", "r²SCAN+rVV10": 1.35, "HSE06+D3(BJ)": 1.46, "rev-vdW-DF2": 1.5, "RPBE+D3(0)": 1.39}, {"member": "one S vacancy in the upper face", "note": "At the top of the path the guest has pulled one of the sheet's atoms from its place.", "r²SCAN+rVV10": 5.32, "HSE06+D3(BJ)": 5.88, "rev-vdW-DF2": 5.37, "RPBE+D3(0)": 4.98}, {"member": "two S vacancies, one in each face and as close as they can be", "r²SCAN+rVV10": 5.05, "HSE06+D3(BJ)": 5.59, "rev-vdW-DF2": 5.09, "RPBE+D3(0)": 4.71}], "agreement": {"margin": 0.1, "all methods": {"on_each_member's_sign": {"agree": 3, "disagree": 0}, "on_each_pair's_order": {"agree": 3, "disagree": 0}}, "HSE06+D3(BJ) against r²SCAN+rVV10": {"on_each_member's_sign": {"agree": 3, "disagree": 0}, "on_each_pair's_order": {"agree": 3, "disagree": 0}, "mean_difference": 0.403, "mean_absolute_difference_as_percent_of_the_mean_size": 10.3, "mean_absolute_difference_in_changes_between_members_as_percent_of_their_mean_size": 11.3}, "rev-vdW-DF2 against r²SCAN+rVV10": {"on_each_member's_sign": {"agree": 3, "disagree": 0}, "on_each_pair's_order": {"agree": 3, "disagree": 0}, "mean_difference": 0.08, "mean_absolute_difference_as_percent_of_the_mean_size": 2.0, "mean_absolute_difference_in_changes_between_members_as_percent_of_their_mean_size": 2.8}, "RPBE+D3(0) against r²SCAN+rVV10": {"on_each_member's_sign": {"agree": 3, "disagree": 0}, "on_each_pair's_order": {"agree": 3, "disagree": 0}, "mean_difference": -0.213, "mean_absolute_difference_as_percent_of_the_mean_size": 6.1, "mean_absolute_difference_in_changes_between_members_as_percent_of_their_mean_size": 9.6}}}]}